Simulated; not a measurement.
{"title": "On fluorinated monoclinic ZrO₂(-111), with 18.0 F per nm², one Zr atom takes 1 CF₃COO in exchange for the surface's halide", "sort": "ligand exchange", "process": "A model of a step in thermal atomic layer etching. Materials and reagents are varied systematically, so this pair needn't be a known or workable etch.", "surface": "fluorinated monoclinic ZrO₂(-111), with 18.0 F per nm². The reacting atom is one of the top Zr atoms, chosen for its bonds to F. As prepared it has 5 F and 3 O as neighbours, of which 1 F is terminal. But the starting surface here is a rebuilt form that a search found, 0.85 eV below the prepared one in r²SCAN+rVV10, in which the Zr atom has already come out onto the surface, 6.4 Å from its site, and has 6 F as neighbours. An O and an F have also traded sites 8 Å from that atom, which gives 0.2 eV of that gain.", "notation": "Each energy is that of its equation's right side less the left, so it's negative where energy is released. What isn't in square brackets is a gas.", "series": [{"series": "On fluorides and fluorinated surfaces, a metal atom takes 1 CF₃COO in exchange for the surface's halide", "what_changes": "the surface", "here": "fluorinated monoclinic ZrO₂(-111), with 18.0 F per nm²"}, {"series": "On fluorinated monoclinic ZrO₂(-111), with 18.0 F per nm², one Zr atom takes 1 of an anionic ligand in exchange for the surface's halide", "what_changes": "the ligand", "here": "CF₃COO"}, {"series": "On fluorinated monoclinic ZrO₂(-111), with 18.0 F per nm², one Zr atom takes one CF₃COO after another", "what_changes": "their number", "here": 1}], "method": {"slab": "The slab was cut from the bulk crystal, with 3 trilayers, of which the lowest is held. Some of the top layer's O were each exchanged for two F, at places that were sought with the learned potential PET-MAD and ranked in r²SCAN+rVV10. That layer is an oxyfluoride, with about a quarter of the F below the surface. Its back has the same ending, which is held too. For this record DFT relaxed all but the 48 held atoms of the slab's 132 (Zr₃₆O₄₈F₄₈), in a periodic cell of 11.97 by 12.18 Å at 114° (1.33 nm²) that is 30 Å high.", "dft": "Plane-wave PAW DFT in our DFT code, with a cutoff of 570 eV (around which the plane waves fade out), the Γ point alone, Gaussian smearing of 0.02 eV and a dipole correction. Each gas is one molecule in a box, at the same cutoff. Structures were converged on r²SCAN+rVV10's own forces, to 0.03 eV/Å unless a doubt says otherwise, by our optimiser, in which a learned potential only chooses the next point. Each energy is then a single point with a search for lower electronic states, magnetic ones included. The values in HSE06-D3(BJ), rev-vdW-DF2, RPBE and ωB97M-V are such single points on r²SCAN+rVV10's structures, and not those methods' own minima or saddles. RPBE has no dispersion term, so can put a state that dispersion binds, as it does a large adsorbed molecule, far too high.", "search": "Each changed surface was searched with the potential PET-MAD-S 1.6, learned from r²SCAN without spin, with D3(BJ) added, in 432 to 768 relaxations from random starts, short hot dynamics, ligands placed anew and hops of anions. Only forms in which every ligand is whole and bonded to the reacting atom, and no other metal atom has moved by over 1.6 Å, were counted. Those counts include a deeper search, from new starts and with more moves of anions, for the starting surface, the surface with 1 CF₃COO on its Zr atom and 1 F fewer and the surface without its Zr atom and 4 F. The prepared surface stays the start unless DFT puts another form over 0.1 eV lower. A further search began from a form of the state before that DFT had relaxed. The vacancy was also searched without the limit on moves, which found nothing over 0.1 eV below the given form. More starts were then made from these states' forms and their relatives' (with other ligands, or more or fewer, on this slab or a like one), and most were first relaxed and ranked with a second learned potential. Such a start led DFT to the given form of [the starting surface], [the surface with 1 CF₃COO on its Zr atom and 1 F fewer] and [the surface without its Zr atom and 4 F]. This record's counts and times leave out that ranking, and the starts that weren't kept. Molecules' shapes and spins were searched with the learned potential OrbMol-v2. DFT relaxed the lowest one or few of each, and its own lowest is given. A lower form may exist."}, "known_errors": ["This sort missed our check against the temperatures at which chlorosilanes and TiCl₄ begin to etch fluoride powders, which tests only an order. Over 17 cases, the energy of an atom's whole removal from one flat face in r²SCAN+rVV10 put 28 of 38 like pairs (74%) in the measured order, where the mark was 75% and chance gives 50%. Those cases rest on seven slabs, and no other ligand or sort of surface was tested.", "A search with twice the effort and another seed led DFT to a form of one of the changed surfaces over 0.1 eV lower in 11 of 46 repeated cases (by up to 1.33 eV). Those repeats were made without any deeper search. On halides, slabs with 1.5 to 2.1 times the atoms changed 12 cases' energies by 0.076 eV on average (2.1% of their mean size), and by at most 0.22. VASP, on the same structures and where it found the same total moments, changed 26 cases' energies by 0.035 eV on average (1.3% of their mean size), and by at most 0.18. A finer k-mesh changed 24 cases' energies by 0.007 eV on average (0.2% of their mean size), and by at most 0.08.", "With two or more ligands on the atom, one search alone can miss a far lower form. ", "Molecules and crystals passed our check of the changes between like cases, against measured or tabulated enthalpies, which include the vibrations that these energies lack. r²SCAN+rVV10's mean errors, with their shares of the enthalpies' mean size, were 0.17 eV (5%) for 19 sublimations of halides, 0.10 eV (9%) for 13 gaseous dimers and adducts, 0.31 eV (33%) for 9 gas reactions that each exchange two to four F for Cl (half of it from InF₃ alone) and 0.33 eV (35%) for 4 reactions that form gaseous acetylacetonates. In the first two groups its values mostly lie above the enthalpies. On r²SCAN+rVV10's structures the four shares were 4, 8, 50 and 52% in HSE06-D3(BJ); 11, 10, 39 and 46% in rev-vdW-DF2; 43, 42, 41 and 53% in RPBE; 4, 5, 35 and 24% in ωB97M-V.", "Energies are electronic ones, extrapolated to no smearing, with no zero-point, thermal or entropy terms and no spin–orbit coupling. They hold for this slab and coverage, and the slab's size wasn't varied for this case.", "These are differences between minima. No barrier was calculated, nor any decomposition of the ligands, and each gas is the one written molecule, though some would condense or form larger ones."], "doubts": ["Some of these results are doubtful; see the notes after them."], "values": [{"quantity": "energy to take up the last ligand from its acid", "definition": "[the starting surface] + CF₃COOH → [the surface with 1 CF₃COO on its Zr atom and 1 F fewer] + HF", "eV": {"r²SCAN+rVV10": -0.4, "HSE06-D3(BJ)": -0.4, "rev-vdW-DF2": -0.14, "RPBE": 1.1, "ωB97M-V": -0.53}, "agreement": "The 4 methods with dispersion agree on the sign, and span 0.39 eV, or 98% of r²SCAN+rVV10's value. RPBE, without dispersion, has the opposite sign to r²SCAN+rVV10."}, {"quantity": "energy for the atom to leave with its ligands", "definition": "[the surface with 1 CF₃COO on its Zr atom and 1 F fewer] → [the surface without its Zr atom and 4 F] + ZrF₃(CF₃COO)", "eV": {"r²SCAN+rVV10": 3.32, "HSE06-D3(BJ)": 3.14, "rev-vdW-DF2": 2.56, "RPBE": 0.25, "ωB97M-V": 3.49}, "agreement": "The 4 methods with dispersion agree on the sign, and span 0.93 eV, or 28% of r²SCAN+rVV10's value. RPBE, without dispersion, has the same sign as r²SCAN+rVV10."}, {"quantity": "energy for the atom to leave as its plain halide", "definition": "[the starting surface] → [the surface without its Zr atom and 4 F] + ZrF₄", "eV": {"r²SCAN+rVV10": 2.66, "HSE06-D3(BJ)": 2.46, "rev-vdW-DF2": 2.09, "RPBE": 0.89, "ωB97M-V": 2.71}, "agreement": "The 4 methods with dispersion agree on the sign, and span 0.62 eV, or 23% of r²SCAN+rVV10's value. RPBE, without dispersion, has the same sign as r²SCAN+rVV10."}, {"quantity": "energy of the whole removal from this site", "definition": "[the starting surface] + CF₃COOH → [the surface without its Zr atom and 4 F] + ZrF₃(CF₃COO) + HF", "eV": {"r²SCAN+rVV10": 2.92, "HSE06-D3(BJ)": 2.74, "rev-vdW-DF2": 2.42, "RPBE": 1.36, "ωB97M-V": 2.97}, "agreement": "The 4 methods with dispersion agree on the sign, and span 0.55 eV, or 19% of r²SCAN+rVV10's value. RPBE, without dispersion, has the same sign as r²SCAN+rVV10."}], "notes": ["With 1 CF₃COO, 1 of the surface's own O has changed site. That state's energy includes this, on which the methods can differ much.", "With 1 CF₃COO, the Zr atom has moved 6.7 Å from its place in the rebuilt surface."], "states": {"about": "All of these are r²SCAN+rVV10's, unless a key names another method. An atom's number is its place in the cell, and a bonded neighbour is any atom within about 1.3 times the sum of the covalent radii. A slab's gap and edges are those of the whole thin slab at its k-points, surface states and underside included, so they aren't the material's own. Where a molecule has no bound empty level, its LUMO is a state of its box. The dipole is the whole cell's, and is positive where its positive end is on top. Numbers differ from state to state. Positions are those of the reacting atom, its ligands and their bonded neighbours, or of the atoms around a vacancy, with the vacuum along +z.", "each": [{"state": "the starting surface", "formula": "Zr₃₆O₄₈F₄₈", "other_starts_relaxed_by_dft_lie_higher_by_eV": [0.19, 0.33, 0.33, 0.37, 0.37, 0.43, 0.43, 0.85], "bonded_neighbours_Å": {"Zr112": "F128 1.89, F131 1.89, F95 1.90, F124 2.22, F130 2.22, F127 2.24"}, "bonds_that_tie_it_to_the_surface_Å": {"Zr112": [2.22, 2.22, 2.24]}, "bader_charges_e": {"Zr112": 2.82}, "gap_eV": {"r²SCAN+rVV10": 4.6, "HSE06-D3(BJ)": 5.74}, "band_edges_from_the_vacuum_eV": {"r²SCAN+rVV10": {"highest_filled": -9.79, "lowest_empty": -5.18}, "HSE06-D3(BJ)": {"highest_filled": -10.65, "lowest_empty": -4.91}}, "dipole_e_Å": -0.2, "positions_Å": "F95 0.27 -3.77 18.82; Zr112 -0.48 -2.16 18.16; F124 -1.20 -0.70 16.65; F127 0.88 -2.41 16.40; F128 -1.99 -1.82 19.26; F130 -1.85 -3.40 16.92; F131 0.73 -0.84 18.77"}, {"state": "the surface with 1 CF₃COO on its Zr atom and 1 F fewer", "formula": "Zr₃₆C₂O₅₀F₅₀", "other_starts_relaxed_by_dft_lie_higher_by_eV": [0.26, 0.49, 0.49, 0.53, 0.54, 1.11, 1.25, 1.3, 1.3], "bonded_neighbours_Å": {"Zr112": "F101 1.88, F129 1.88, F131 2.06, F125 2.19, F128 2.22, O132 2.12"}, "bonds_that_tie_it_to_the_surface_Å": {"Zr112": [2.06, 2.19, 2.22]}, "ligands'_bonds_to_metal_atoms_Å": ["CF₃COO: O132–Zr112 2.12, O138–Zr107 2.27"], "rise_from_its_starting_place_Å": -0.05, "bader_charges_e": {"Zr112": 2.83, "O132": -1.24, "O138": -1.27, "sum over the ligands": -0.7}, "gap_eV": {"r²SCAN+rVV10": 4.54, "HSE06-D3(BJ)": 5.68}, "band_edges_from_the_vacuum_eV": {"r²SCAN+rVV10": {"highest_filled": -9.42, "lowest_empty": -4.88}, "HSE06-D3(BJ)": {"highest_filled": -10.3, "lowest_empty": -4.62}}, "dipole_e_Å": -0.01, "positions_Å": "F101 -5.22 0.24 19.14; Zr107 -4.45 2.05 14.64; Zr112 -6.02 1.59 18.11; F125 -6.70 3.07 16.64; F128 -4.62 1.07 16.48; F129 -7.24 2.34 19.34; F131 -7.29 0.38 17.04; O132 -4.47 3.02 18.32; C133 -3.76 3.62 17.48; C134 -2.66 4.55 18.09; F135 -1.49 4.31 17.49; F136 -2.53 4.33 19.39; F137 -3.01 5.82 17.90; O138 -3.85 3.55 16.24"}, {"state": "CF₃COOH", "formula": "C₂HO₂F₃", "bonded_neighbours_Å": {"H1": "O2 0.97"}, "bader_charges_e": {"H1": 0.61, "O8": -1.18}}, {"state": "HF", "formula": "HF", "bonded_neighbours_Å": {"H1": "F2 0.92"}, "bader_charges_e": {"H1": 0.72, "F2": -0.72}}, {"state": "the surface without its Zr atom and 4 F", "formula": "Zr₃₅O₄₈F₄₄", "other_starts_relaxed_by_dft_lie_higher_by_eV": [0.06, 0.09, 0.1, 0.12, 0.15, 1.17, 1.21, 1.3, 1.33, 1.37], "bonded_neighbours_Å": {"F123": "Zr105 1.89", "F126": "Zr111 1.89", "F121": "Zr102 1.89", "Zr105": "F123 1.89, F99 2.23, O92 2.12, O109 2.15, O89 2.19, O86 2.23, O79 2.25", "F124": "Zr106 1.90", "Zr112": "F127 1.88, F117 2.12, F100 2.24, F114 2.41, O85 2.06, O109 2.15, O89 2.16", "Zr106": "F124 1.90, F119 2.19, O88 2.11, O108 2.13, O85 2.16, O91 2.25, O80 2.30"}, "gap_eV": {"r²SCAN+rVV10": 4.55, "HSE06-D3(BJ)": 5.69}, "dipole_e_Å": 0.01, "positions_Å": "Zr105 8.45 9.46 14.56; Zr106 14.61 13.20 14.60; Zr112 11.37 10.92 15.24; F121 5.50 10.90 16.69; F123 8.24 9.57 16.44; F124 14.81 12.93 16.47; F126 4.81 7.33 17.01"}, {"state": "ZrF₃(CF₃COO)", "formula": "ZrC₂O₂F₆", "bonded_neighbours_Å": {"Zr1": "F3 1.89, F2 1.89, F4 1.89, O11 2.20, O5 2.27, C6 2.57"}, "bader_charges_e": {"Zr1": 2.74, "F2": -0.68, "F3": -0.68, "F4": -0.68, "O5": -1.22, "O11": -1.22}, "homo_lumo_gap_eV": {"r²SCAN+rVV10": 5.92, "HSE06-D3(BJ)": 7.34}, "positions_Å": "Zr1 10.70 7.90 8.15; F2 11.64 8.81 9.51; F3 11.64 7.84 6.51; F4 10.68 6.10 8.73; O5 9.46 9.71 7.57; C6 8.43 9.04 7.78; C7 7.03 9.65 7.57; F8 6.36 8.94 6.66; F9 7.11 10.91 7.17; F10 6.35 9.61 8.73; O11 8.50 7.83 8.15"}, {"state": "ZrF₄", "formula": "ZrF₄", "bonded_neighbours_Å": {"Zr1": "F5 1.90, F3 1.90, F2 1.90, F4 1.90"}, "bader_charges_e": {"Zr1": 2.75, "F5": -0.69}}]}, "notes_on_the_results": {"doubts": ["In the surface with 1 CF₃COO on its Zr atom and 1 F fewer, 5 atoms that lay over 6 Å from the site have moved by over 0.9 Å, so its energy includes a wider rearrangement, and may depend on the cell."]}, "run_times": ["r²SCAN+rVV10 relaxation in our DFT code, with the learned potential PET-MAD choosing the steps, 40 runs (127 to 138 atoms): 41 to 394 s each on 16 vCPUs (AMD EPYC, AMD EPYC 9755, Intel Xeon).", "r²SCAN+rVV10 single point in our DFT code, with a search for lower electronic states, 40 runs (127 to 138 atoms): 79 to 476 s each on 16 vCPUs (AMD EPYC, AMD EPYC 9755, Intel Xeon, Intel Xeon 6975P-C, Intel Xeon Platinum 8259CL).", "search for low forms with the learned potential PET-MAD and D3(BJ), 9 runs (127 to 138 atoms): 1,412 to 5,855 s each on 16 vCPUs (AMD EPYC, Intel Xeon).", "search for low forms with the learned potential PET-MAD and D3(BJ), 2 runs (132 atoms): 2,909 to 4,368 s each on 32 vCPUs (AMD EPYC, Intel Xeon).", "rev-vdW-DF2 single point in our DFT code, with a search for lower electronic states, 4 runs (127 to 138 atoms): 92 to 159 s each on 16 vCPUs (AMD EPYC 9755).", "RPBE single point in our DFT code, with a search for lower electronic states, 4 runs (127 to 138 atoms): 79 to 131 s each on 16 vCPUs (AMD EPYC 9755).", "HSE06-D3(BJ) single point in our DFT code, with a search for lower electronic states, 4 runs (127 to 138 atoms): 18 to 26 s each on one H100.", "ωB97M-V single point in our DFT code, with a search for lower electronic states, 4 runs (127 to 138 atoms): 46 to 55 s each on one H100.", "search for a molecule's low forms with the learned potential OrbMol-v2, 4 runs (2 to 11 atoms): 13 to 22 s each on 8 vCPUs (AMD EPYC, Intel Xeon).", "r²SCAN+rVV10 relaxation of a molecule in our DFT code, with the learned potential OrbMol-v2 choosing the steps, 4 runs (2 to 11 atoms): 12 to 41 s each on 16 vCPUs (AMD EPYC, Intel Xeon).", "r²SCAN+rVV10 single point of a molecule in our DFT code, with a search for lower electronic states, 3 runs (2 to 8 atoms): 32 to 44 s each on 8 vCPUs (AMD EPYC).", "rev-vdW-DF2 single point of a molecule in our DFT code, with a search for lower electronic states, 3 runs (2 to 8 atoms): 18 to 27 s each on 8 vCPUs (AMD EPYC).", "RPBE single point of a molecule in our DFT code, with a search for lower electronic states, 3 runs (2 to 8 atoms): 9 to 14 s each on 8 vCPUs (AMD EPYC).", "HSE06-D3(BJ) single point of a molecule in our DFT code, with a search for lower electronic states, 2 runs (5 to 8 atoms): 12 to 15 s each on one H200.", "ωB97M-V single point of a molecule in our DFT code, with a search for lower electronic states, 2 runs (5 to 8 atoms): 14 to 19 s each on one H200.", "HSE06-D3(BJ) single point of a molecule in our DFT code, with a search for lower electronic states (2 atoms): 19 s on 8 vCPUs (AMD EPYC).", "ωB97M-V single point of a molecule in our DFT code, with a search for lower electronic states (2 atoms): 66 s on 8 vCPUs (AMD EPYC).", "r²SCAN+rVV10 single point of a molecule in our DFT code, with a search for lower electronic states (11 atoms): 115 s on 16 vCPUs (Intel Xeon).", "rev-vdW-DF2 single point of a molecule in our DFT code, with a search for lower electronic states (11 atoms): 57 s on 16 vCPUs (Intel Xeon).", "RPBE single point of a molecule in our DFT code, with a search for lower electronic states (11 atoms): 14 s on 16 vCPUs (AMD EPYC).", "HSE06-D3(BJ) single point of a molecule in our DFT code, with a search for lower electronic states (11 atoms): 87 s on 16 vCPUs (AMD EPYC).", "ωB97M-V single point of a molecule in our DFT code, with a search for lower electronic states (11 atoms): 299 s on 16 vCPUs (Intel Xeon)."]}